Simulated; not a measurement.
{"formula": "Co2HfSi", "space_group": "Cmcm", "property": "relaxed structure and formation energy", "method": {"name": "r²SCAN", "program": "dft", "known_error": "On alloys and other crystals with few anions or none in our tests, it missed measured formation enthalpies by 0.05 eV per atom and volumes by 1.5% on average. Its competing phases and elements may have used any of our builds. Put on one zero, their energies agreed within 0.13 meV per atom in nine of ten, but about one magnetic run in fifty ended in another state."}, "notes": ["A learned potential took the relaxation's first steps, and DFT finished it. No distortion of lower symmetry was looked for, except any that an order of spins or orbitals brings, so the crystal may be unstable against one.", "The values with spin–orbit coupling rest on a further run, with no atom moved and the spins started along c. All the others leave it out.", "The hull is built from a list of measured and predicted phases of these elements, in the same method. Most of those were relaxed by a learned potential and then loosely by DFT, which in a few left the potential's cell as it was.", "In our tests the cohesive energies of 22 transition metals missed by 0.4 eV per atom on average, and a compound carries its elements' errors in proportion.", "The formation energy is relative to ferromagnetic fcc Co (lower in r²SCAN than its usual form), hcp Hf and diamond Si.", "r²SCAN puts the magnetic metals Cr, Fe and Co too low in energy beside many of their compounds, so one that has been made can seem unstable, most of all where that element is among its competing phases. In our tests, the formation energies of CoSb, Co₂P, Zr₂Co, HfCo₂, FeGe, FeSi and Cr₃Si lay about 0.1 to 0.2 eV per atom above measured ones, but those of Pt's alloys with Cr or Fe (CrPt₃, FePt, FePt₃ and Fe₃Pt) lay about as far below.", "r²SCAN can choose the wrong magnetic order, or give one to a crystal that really has none."], "caution": "Some of these results are doubtful; see the notes after them.", "structure": {"cell": {"a": 3.189, "b": 9.952, "c": 6.793}, "sites": [["Co", "8f", 0, 0.1405, 0.0478], ["Hf", "4c", 0, 0.4632, 0.25], ["Si", "4c", 0, 0.7382, 0.25]], "relaxed_in": "r²SCAN", "before_relaxation": {"source": "a calculated one from the Alexandria database", "space_group": "Cmcm", "cell": {"a": 3.461, "b": 9.467, "c": 6.532}, "sites": [["Co", "8f", 0, 0.1405, 0.0512], ["Hf", "4c", 0, 0.4441, 0.25], ["Si", "4c", 0, 0.7253, 0.25]]}}, "values": {"formation_energy_eV_per_atom": -0.59, "energy_above_hull_meV_per_atom": 50, "cohesive_energy_eV_per_atom": 5.71, "band_gap_eV": 0.26, "gap_is_direct": false, "least_direct_gap_eV": 0.4, "density_g_per_cm3": 10.0, "volume_Å3_per_atom": 13.47, "magnetic_order": "antiferromagnetic", "kind_of_order_is_decided_in_this_method": true, "net_moment_μB_per_formula_unit": 0.0, "formation_energy_with_spin_orbit_eV_per_atom": -0.592, "band_gap_with_spin_orbit_eV": 0.25, "dimensions_of_bonding": 3, "is_polar": false, "nearest_neighbours_Å": {"Co–Si": 2.32, "Hf–Si": 2.74}, "neighbours": {"Co": "3 Si (2 at 2.32 and 1 at 2.36 Å), 4 Hf (2 at 2.75 and 2 at 2.77 Å) and 4 Co (1 at 2.75, 2 at 2.78 and 1 at 2.87 Å)", "Hf": "3 Si (1 at 2.74 and 2 at 2.75 Å), 8 Co (4 at 2.75 and 4 at 2.77 Å) and 4 Hf (2 at 3.19 and 2 at 3.47 Å)", "Si": "6 Co (4 at 2.32 and 2 at 2.36 Å) and 3 Hf (1 at 2.74 and 2 at 2.75 Å)"}, "shortest_distances_of_other_pairs_Å": {"Si–Si": 3.19}, "lowest_mixture_of_other_formulas": [{"formula": "Hf6Co16Si7", "space_group": "Fm-3m", "share_of_atoms": 0.725, "formation_energy_eV_per_atom": -0.605, "structure_is_from": "the Materials Project"}, {"formula": "HfCoSi", "space_group": "Pnma", "share_of_atoms": 0.225, "formation_energy_eV_per_atom": -0.804, "structure_is_from": "the Materials Project"}, {"formula": "HfCo", "space_group": "Pm-3m", "share_of_atoms": 0.05, "formation_energy_eV_per_atom": -0.412, "structure_is_from": "the Materials Project"}], "energy_above_that_mixture_meV_per_atom": 50}, "notes_on_the_results": {"notes": ["Another structure of this formula, one built by analogy with a form of Co₂TiSi, in space group Fm-3m, lies 20 meV per atom above the crystal.", "The band gap is indirect, from Γ to a point near k = (0.25, 0, 0). The least direct gap lies at a point near k = (0.22, 0, 0). Here k is in the reciprocal axes of the conventional cell.", "Calculated moments can open a gap as narrow as this crystal's in one that is really a metal, as r²SCAN's do in TaSe₂, though a real gap may also be wider."]}, "run_times": {"relaxation_and_ground_state": ["The learned potential PET-OMat, first guess at the structure, which DFT may not use (8 atoms): 8 s on 4 vCPUs (Intel Xeon).", "r²SCAN single point, 17 runs (8 atoms): from 11 s (96 k-points, spin-polarised) to 55 s (288 k-points, spin-polarised, light settings) on 4 vCPUs (AMD EPYC), summing to 7.4 min.", "r²SCAN single point, 16 runs (spin-polarised): from 11 s (8 atoms, 750 k-points) to 34 s (16 atoms, 432 k-points) on 16 vCPUs, summing to 4.9 min.", "r²SCAN relaxation, 5 runs (spin-polarised): from 18 s (8 atoms, 400 k-points, 6 steps) to 38 s (8 atoms, 400 k-points, 7 steps) on 16 vCPUs (AMD EPYC), summing to 2.2 min.", "r²SCAN single point with band energies, 2 runs (8 atoms, 864 k-points, spin-polarised): 17 s (bands at 22 k-points) and 35 s (bands at 218 k-points) on 16 vCPUs (AMD EPYC).", "r²SCAN single point with band energies (8 atoms, 120 k-points, bands at 14 k-points, spin-polarised): 24 s on 4 vCPUs (AMD EPYC).", "r²SCAN+SOC single point with band energies (8 atoms, 120 k-points, bands at 14 k-points): 46 s on 4 vCPUs (AMD EPYC).", "Together these used 2.7 vCPU-hours."]}}